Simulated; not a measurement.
{"material": "amorphous Hf₀.₇Ti₀.₃O₂ on 4H-SiC", "family": "amorphous insulators on GaN and silicon carbide", "design": {"channel": "4H-SiC", "host": "Hf", "guest": "Ti", "share": 0.3, "nitrogen": 0}, "what": "one periodic stack of amorphous Hf₀.₇Ti₀.₃O₂ and 4H-SiC(0001), with two interfaces", "formula": "Hf21Ti9C120H24O72Si120", "method": "Quenched from the melt with the learned potential PET-MAD, and partly relaxed in r²SCAN with the channel's inner planes held. The barriers use this stack's line-up, HSE06 edges for the channel, and dielectric-dependent PBE0 edges for the vibrating glass. The channel is two mirrored halves, whose backs are capped with hydrogen and face each other across a gap.", "check_against_measurements": {"summary": "Barriers for holes were compared with 18 photoemission values from three groups, mostly of simple oxides on GaN. A change of insulator within one group's values was 0.63 eV off, against 1.03 eV for predicting no change, but among the metal oxides alone it was hardly better than predicting no change. Barriers for electrons failed the same check (1.6 eV off, no better than no change), and oxynitrides, the interface's own dipole and the other properties are unchecked.", "properties": {"barrier for holes": {"bar": "missed, with an error in a change of 0.63 eV, where 0.5 was allowed and predicting no change gives 1.03", "least_change_taken_as_resolved": "0.65 eV"}}, "failed": {"barrier for electrons": "an error in a change of 1.63 eV, against a bar of 0.50 and 1.60 for predicting no change"}}, "caveats": ["The hybrid's gaps of these glasses can miss those of real films by about 2 eV either way. Silica's is 9.9 eV against a measured 8.9 (Afanas'ev and Stesmans, 2000), and MgO's barriers on GaN are 2.3 eV for holes and 0.1 for electrons, against a measured 1.2 and 2.8 (Supardan and colleagues, 2019)."], "caution": "Some of these results are doubtful; see the notes after them.", "against_photoemission": "This very pair wasn't compared. In the check's HfO₂ on 4H-SiC, the insulator's conduction edge over the channel's valence edge is 0.23 eV above one group's measured value, and the barrier for holes is 0.57 eV above one group's measured value. This design may miss by another amount.", "quench_ps": 13.8, "barriers_ev": {"electrons": -0.014, "holes": 2.168}, "r2scan_gap_at_one_k_point_ev": 2.048, "largest_force_left_ev_angstrom": 0.051, "structure_from_learned_potential": {"lattice_angstrom": [[9.228, 5.328, 0.0], [-9.228, 5.328, 0.0], [0.0, 0.0, 43.157]], "sites_fractional": [["Si", 0.9974, 0.497, 0.6351], ["Si", 0.1672, 0.8363, 0.6352], ["Si", 0.9994, 0.0002, 0.6346], ["Si", 0.1646, 0.3359, 0.6351], ["Si", 0.3348, 0.6666, 0.6349], ["Si", 0.3355, 0.1656, 0.6355], ["Si", 0.4963, 0.4969, 0.6351], ["Si", 0.6688, 0.8377, 0.6352], ["Si", 0.4963, 0.9987, 0.6354], ["Si", 0.6659, 0.3363, 0.6356], ["Si", 0.8376, 0.6698, 0.6354], ["Si", 0.8353, 0.1679, 0.6348], ["C", 0.1658, 0.667, 0.6218], ["C", 0.3326, 1.0, 0.6199], ["C", 0.1681, 0.1685, 0.6218], ["C", 0.3326, 0.4996, 0.6198], ["C", 0.5007, 0.8346, 0.6208], ["C", 0.4991, 0.3331, 0.6201], ["C", 0.6663, 0.6668, 0.6222], ["C", 0.8345, 0.0019, 0.6198], ["C", 0.6662, 0.1672, 0.622], ["C", 0.8334, 0.5013, 0.6208], ["C", 0.0015, 0.8353, 0.6198], ["C", 0.9991, 0.3333, 0.6196], ["Si", 0.1663, 0.6667, 0.5772], ["Si", 0.3331, 1.0, 0.5766], ["Si", 0.1671, 0.1671, 0.5773], ["Si", 0.3331, 0.4997, 0.5766], ["Si", 0.5002, 0.8337, 0.5769], ["Si", 0.4996, 0.3332, 0.5767], ["Si", 0.6665, 0.6666, 0.5774], ["Si", 0.8335, 0.0004, 0.5765], ["Si", 0.6664, 0.1667, 0.5773], ["Si", 0.8333, 0.5002, 0.5769], ["Si", 0.0004, 0.8337, 0.5765], ["Si", 0.9998, 0.3332, 0.5764], ["C", 0.1667, 0.5, 0.5622], ["C", 0.3333, 0.8333, 0.5622], ["C", 0.1667, 1.0, 0.5622], ["C", 0.3333, 0.3333, 0.5622], ["C", 0.5, 0.6667, 0.5622], ["C", 0.5, 0.1667, 0.5622], ["C", 0.6667, 0.5, 0.5622], ["C", 0.8333, 0.8333, 0.5622], ["C", 0.6667, 1.0, 0.5622], ["C", 0.8333, 0.3333, 0.5622], ["C", 0.0, 0.6667, 0.5622], ["C", 0.0, 0.1667, 0.5622], ["Si", 0.1667, 0.5, 0.5183], ["Si", 0.3333, 0.8333, 0.5183], ["Si", 0.1667, 1.0, 0.5183], ["Si", 0.3333, 0.3333, 0.5183], ["Si", 0.5, 0.6667, 0.5183], ["Si", 0.5, 0.1667, 0.5183], ["Si", 0.6667, 0.5, 0.5183], ["Si", 0.8333, 0.8333, 0.5183], ["Si", 0.6667, 1.0, 0.5183], ["Si", 0.8333, 0.3333, 0.5183], ["Si", 0.0, 0.6667, 0.5183], ["Si", 0.0, 0.1667, 0.5183], ["C", 0.1667, 0.6667, 0.5037], ["C", 0.3333, 0.0, 0.5037], ["C", 0.1667, 0.1667, 0.5037], ["C", 0.3333, 0.5, 0.5037], ["C", 0.5, 0.8333, 0.5037], ["C", 0.5, 0.3333, 0.5037], ["C", 0.6667, 0.6667, 0.5037], ["C", 0.8333, 0.0, 0.5037], ["C", 0.6667, 0.1667, 0.5037], ["C", 0.8333, 0.5, 0.5037], ["C", 0.0, 0.8333, 0.5037], ["C", 0.0, 0.3333, 0.5037], ["Si", 0.1667, 0.6667, 0.46], ["Si", 0.3333, 0.0, 0.46], ["Si", 0.1667, 0.1667, 0.46], ["Si", 0.3333, 0.5, 0.46], ["Si", 0.5, 0.8333, 0.46], ["Si", 0.5, 0.3333, 0.46], ["Si", 0.6667, 0.6667, 0.46], ["Si", 0.8333, 0.0, 0.46], ["Si", 0.6667, 0.1667, 0.46], ["Si", 0.8333, 0.5, 0.46], ["Si", 0.0, 0.8333, 0.46], ["Si", 0.0, 0.3333, 0.46], ["C", 1.0, 0.5, 0.4455], ["C", 0.1667, 0.8333, 0.4455], ["C", 0.0, 0.0, 0.4455], ["C", 0.1667, 0.3333, 0.4455], ["C", 0.3333, 0.6667, 0.4455], ["C", 0.3333, 0.1667, 0.4455], ["C", 0.5, 0.5, 0.4455], ["C", 0.6667, 0.8333, 0.4455], ["C", 0.5, 1.0, 0.4455], ["C", 0.6667, 0.3333, 0.4455], ["C", 0.8333, 0.6667, 0.4455], ["C", 0.8333, 0.1667, 0.4455], ["Si", 1.0, 0.5, 0.4016], ["Si", 0.1667, 0.8333, 0.4016], ["Si", 0.0, 0.0, 0.4016], ["Si", 0.1667, 0.3333, 0.4016], ["Si", 0.3333, 0.6667, 0.4016], ["Si", 0.3333, 0.1667, 0.4016], ["Si", 0.5, 0.5, 0.4016], ["Si", 0.6667, 0.8333, 0.4016], ["Si", 0.5, 1.0, 0.4016], ["Si", 0.6667, 0.3333, 0.4016], ["Si", 0.8333, 0.6667, 0.4016], ["Si", 0.8333, 0.1667, 0.4016], ["C", 0.1667, 0.6667, 0.387], ["C", 0.3333, 0.0, 0.387], ["C", 0.1667, 0.1667, 0.387], ["C", 0.3333, 0.5, 0.387], ["C", 0.5, 0.8333, 0.387], ["C", 0.5, 0.3333, 0.387], ["C", 0.6667, 0.6667, 0.387], ["C", 0.8333, 0.0, 0.387], ["C", 0.6667, 0.1667, 0.387], ["C", 0.8333, 0.5, 0.387], ["C", 0.0, 0.8333, 0.387], ["C", 0.0, 0.3333, 0.387], ["H", 0.1667, 0.6667, 0.3622], ["H", 0.3333, 0.0, 0.3622], ["H", 0.1667, 0.1667, 0.3622], ["H", 0.3333, 0.5, 0.3622], ["H", 0.5, 0.8333, 0.3622], ["H", 0.5, 0.3333, 0.3622], ["H", 0.6667, 0.6667, 0.3622], ["H", 0.8333, 0.0, 0.3622], ["H", 0.6667, 0.1667, 0.3622], ["H", 0.8333, 0.5, 0.3622], ["H", 0.0, 0.8333, 0.3622], ["H", 0.0, 0.3333, 0.3622], ["Si", 0.9972, 0.5007, 0.9999], ["Si", 0.1677, 0.8359, 0.9989], ["Si", 0.0041, 0.004, 0.9991], ["Si", 0.1649, 0.3354, 0.9994], ["Si", 0.3331, 0.6657, 0.9989], ["Si", 0.3335, 0.1683, 0.0004], ["Si", 0.4989, 0.4973, 0.0011], ["Si", 0.6632, 0.8287, 0.998], ["Si", 0.5037, 0.0009, 0.9968], ["Si", 0.6662, 0.3373, 0.0002], ["Si", 0.8373, 0.674, 0.0026], ["Si", 0.8307, 0.1611, 0.0013], ["C", 0.1665, 0.6673, 0.0134], ["C", 0.3365, 0.0011, 0.0131], ["C", 0.1677, 0.1701, 0.0144], ["C", 0.3324, 0.5002, 0.0142], ["C", 0.4993, 0.8334, 0.0132], ["C", 0.4994, 0.3322, 0.0152], ["C", 0.665, 0.6662, 0.0147], ["C", 0.8323, 0.9946, 0.0141], ["C", 0.6661, 0.1682, 0.0135], ["C", 0.8331, 0.502, 0.0149], ["C", 0.0053, 0.8396, 0.0151], ["C", 0.9972, 0.333, 0.0142], ["Si", 0.1669, 0.667, 0.0578], ["Si", 0.3342, 0.9999, 0.0576], ["Si", 0.1667, 0.1673, 0.0582], ["Si", 0.333, 0.5001, 0.0582], ["Si", 0.4998, 0.8335, 0.0575], ["Si", 0.4998, 0.3329, 0.0587], ["Si", 0.6661, 0.6671, 0.0584], ["Si", 0.833, 0.9983, 0.058], ["Si", 0.666, 0.1666, 0.0579], ["Si", 0.8333, 0.4999, 0.0586], ["Si", 0.0015, 0.8352, 0.0585], ["Si", 0.9996, 0.3334, 0.0582], ["C", 0.1667, 0.5, 0.0728], ["C", 0.3333, 0.8333, 0.0728], ["C", 0.1667, 1.0, 0.0728], ["C", 0.3333, 0.3333, 0.0728], ["C", 0.5, 0.6667, 0.0728], ["C", 0.5, 0.1667, 0.0728], ["C", 0.6667, 0.5, 0.0728], ["C", 0.8333, 0.8333, 0.0728], ["C", 0.6667, 1.0, 0.0728], ["C", 0.8333, 0.3333, 0.0728], ["C", 0.0, 0.6667, 0.0728], ["C", 0.0, 0.1667, 0.0728], ["Si", 0.1667, 0.5, 0.1167], ["Si", 0.3333, 0.8333, 0.1167], ["Si", 0.1667, 1.0, 0.1167], ["Si", 0.3333, 0.3333, 0.1167], ["Si", 0.5, 0.6667, 0.1167], ["Si", 0.5, 0.1667, 0.1167], ["Si", 0.6667, 0.5, 0.1167], ["Si", 0.8333, 0.8333, 0.1167], ["Si", 0.6667, 1.0, 0.1167], ["Si", 0.8333, 0.3333, 0.1167], ["Si", 0.0, 0.6667, 0.1167], ["Si", 0.0, 0.1667, 0.1167], ["C", 0.1667, 0.6667, 0.1313], ["C", 0.3333, 0.0, 0.1313], ["C", 0.1667, 0.1667, 0.1313], ["C", 0.3333, 0.5, 0.1313], ["C", 0.5, 0.8333, 0.1313], ["C", 0.5, 0.3333, 0.1313], ["C", 0.6667, 0.6667, 0.1313], ["C", 0.8333, 0.0, 0.1313], ["C", 0.6667, 0.1667, 0.1313], ["C", 0.8333, 0.5, 0.1313], ["C", 0.0, 0.8333, 0.1313], ["C", 0.0, 0.3333, 0.1313], ["Si", 0.1667, 0.6667, 0.175], ["Si", 0.3333, 0.0, 0.175], ["Si", 0.1667, 0.1667, 0.175], ["Si", 0.3333, 0.5, 0.175], ["Si", 0.5, 0.8333, 0.175], ["Si", 0.5, 0.3333, 0.175], ["Si", 0.6667, 0.6667, 0.175], ["Si", 0.8333, 0.0, 0.175], ["Si", 0.6667, 0.1667, 0.175], ["Si", 0.8333, 0.5, 0.175], ["Si", 0.0, 0.8333, 0.175], ["Si", 0.0, 0.3333, 0.175], ["C", 1.0, 0.5, 0.1895], ["C", 0.1667, 0.8333, 0.1895], ["C", 0.0, 0.0, 0.1895], ["C", 0.1667, 0.3333, 0.1895], ["C", 0.3333, 0.6667, 0.1895], ["C", 0.3333, 0.1667, 0.1895], ["C", 0.5, 0.5, 0.1895], ["C", 0.6667, 0.8333, 0.1895], ["C", 0.5, 1.0, 0.1895], ["C", 0.6667, 0.3333, 0.1895], ["C", 0.8333, 0.6667, 0.1895], ["C", 0.8333, 0.1667, 0.1895], ["Si", 1.0, 0.5, 0.2334], ["Si", 0.1667, 0.8333, 0.2334], ["Si", 0.0, 0.0, 0.2334], ["Si", 0.1667, 0.3333, 0.2334], ["Si", 0.3333, 0.6667, 0.2334], ["Si", 0.3333, 0.1667, 0.2334], ["Si", 0.5, 0.5, 0.2334], ["Si", 0.6667, 0.8333, 0.2334], ["Si", 0.5, 1.0, 0.2334], ["Si", 0.6667, 0.3333, 0.2334], ["Si", 0.8333, 0.6667, 0.2334], ["Si", 0.8333, 0.1667, 0.2334], ["C", 0.1667, 0.6667, 0.248], ["C", 0.3333, 0.0, 0.248], ["C", 0.1667, 0.1667, 0.248], ["C", 0.3333, 0.5, 0.248], ["C", 0.5, 0.8333, 0.248], ["C", 0.5, 0.3333, 0.248], ["C", 0.6667, 0.6667, 0.248], ["C", 0.8333, 0.0, 0.248], ["C", 0.6667, 0.1667, 0.248], ["C", 0.8333, 0.5, 0.248], ["C", 0.0, 0.8333, 0.248], ["C", 0.0, 0.3333, 0.248], ["H", 0.1667, 0.6667, 0.2728], ["H", 0.3333, 0.0, 0.2728], ["H", 0.1667, 0.1667, 0.2728], ["H", 0.3333, 0.5, 0.2728], ["H", 0.5, 0.8333, 0.2728], ["H", 0.5, 0.3333, 0.2728], ["H", 0.6667, 0.6667, 0.2728], ["H", 0.8333, 0.0, 0.2728], ["H", 0.6667, 0.1667, 0.2728], ["H", 0.8333, 0.5, 0.2728], ["H", 0.0, 0.8333, 0.2728], ["H", 0.0, 0.3333, 0.2728], ["O", 0.9898, 0.1747, 0.7211], ["Hf", 0.4055, 0.7906, 0.8755], ["Hf", 0.9885, 0.1871, 0.9328], ["O", 0.6631, 0.3562, 0.9617], ["O", 0.1349, 0.1593, 0.9051], ["O", 0.688, 0.8641, 0.6728], ["Hf", 0.9867, 0.1372, 0.8078], ["O", 0.9862, 0.5591, 0.7821], ["O", 0.6322, 0.486, 0.7334], ["Ti", 0.6071, 0.6243, 0.762], ["O", 0.4635, 0.5068, 0.7866], ["O", 0.1691, 0.8532, 0.6736], ["O", 0.9894, 0.0017, 0.7733], ["O", 0.0677, 0.3835, 0.9045], ["Hf", 0.1625, 0.5824, 0.9293], ["O", 0.68, 0.3593, 0.9027], ["O", 0.6905, 0.6147, 0.9133], ["O", 0.4123, 0.3964, 0.9044], ["Ti", 0.9951, 0.8246, 0.7004], ["O", 0.3211, 0.3234, 0.7227], ["Hf", 0.323, 0.5052, 0.7014], ["O", 0.0707, 0.2175, 0.853], ["Hf", 0.6557, 0.0441, 0.8371], ["O", 0.1451, 0.4917, 0.7254], ["O", 0.4957, 0.4864, 0.9633], ["O", 0.3604, 0.093, 0.9082], ["O", 0.232, 0.7585, 0.9028], ["O", 0.5643, 0.0023, 0.8813], ["Hf", 0.6709, 0.1581, 0.7578], ["Ti", 0.5349, 0.8386, 0.7447], ["O", 0.9319, 0.7238, 0.8359], ["O", 0.8188, 0.0007, 0.842], ["O", 0.9884, 0.9897, 0.6726], ["O", 0.0272, 0.0256, 0.9607], ["O", 0.3327, 0.8245, 0.7256], ["O", 0.0493, 0.8787, 0.893], ["O", 0.9982, 0.6795, 0.7279], ["O", 0.6454, 0.815, 0.9597], ["O", 0.4754, 0.4767, 0.6734], ["O", 0.8298, 0.3288, 0.7285], ["Hf", 0.9965, 0.8324, 0.7967], ["Hf", 0.852, 0.3568, 0.8841], ["O", 0.3335, 0.1703, 0.962], ["Hf", 0.2346, 0.3707, 0.8802], ["O", 0.4864, 0.649, 0.7296], ["Hf", 0.661, 0.9876, 0.927], ["Ti", 0.9061, 0.4015, 0.8115], ["O", 0.1741, 0.9906, 0.7224], ["O", 0.3061, 0.4764, 0.8398], ["O", 0.7686, 0.2636, 0.8435], ["Ti", 0.3643, 0.8823, 0.8081], ["O", 0.1677, 0.8452, 0.9608], ["Hf", 0.801, 0.5412, 0.9347], ["Hf", 0.174, 0.9931, 0.9309], ["O", 0.8533, 0.9912, 0.9096], ["Ti", 0.8303, 0.9913, 0.6994], ["O", 0.9831, 0.4699, 0.6728], ["Hf", 0.8205, 0.5126, 0.7507], ["Hf", 0.5028, 0.3233, 0.7027], ["O", 0.9924, 0.5084, 0.9613], ["Hf", 0.518, 0.6164, 0.9272], ["O", 0.0458, 0.362, 0.804], ["Hf", 0.1415, 0.1485, 0.7417], ["O", 0.3423, 0.6568, 0.6721], ["O", 0.5257, 0.0053, 0.9588], ["O", 0.1475, 0.3364, 0.9615], ["O", 0.4748, 0.0589, 0.8205], ["O", 0.2453, 0.7958, 0.8444], ["O", 0.8504, 0.6903, 0.9654], ["O", 0.8015, 0.6699, 0.7752], ["Hf", 0.0585, 0.7164, 0.8673], ["O", 0.1906, 0.2662, 0.7826], ["O", 0.9857, 0.5065, 0.8486], ["O", 0.3503, 0.1605, 0.6735], ["O", 0.5628, 0.7971, 0.9039], ["O", 0.8662, 0.8649, 0.7205], ["O", 0.6559, 0.3465, 0.6729], ["O", 0.158, 0.3508, 0.673], ["O", 0.3262, 0.6516, 0.9603], ["Ti", 0.2799, 0.4658, 0.7988], ["O", 0.8089, 0.1934, 0.9109], ["O", 0.3261, 0.5796, 0.8994], ["O", 0.4905, 0.8291, 0.8314], ["O", 0.2938, 0.6413, 0.7826], ["O", 0.1875, 0.8416, 0.7837], ["O", 0.852, 0.1706, 0.6732], ["O", 0.6386, 0.804, 0.7725], ["O", 0.5004, 0.9544, 0.7714], ["O", 0.8256, 0.1336, 0.9639], ["Hf", 0.1677, 0.6716, 0.7523], ["O", 0.0562, 0.9968, 0.8279], ["O", 0.4704, 0.9878, 0.6731], ["Ti", 0.3433, 0.9804, 0.7028], ["Ti", 0.9747, 0.3399, 0.7014], ["O", 0.4937, 0.1499, 0.7268], ["O", 0.961, 0.5685, 0.905], ["O", 0.8653, 0.6888, 0.6728], ["Hf", 0.4846, 0.2794, 0.9262], ["Hf", 0.9772, 0.0097, 0.872], ["O", 0.788, 0.1317, 0.7927], ["O", 0.7289, 0.3442, 0.7822], ["O", 0.6853, 0.0054, 0.7273]]}, "structure_after_r2scan": {"lattice_angstrom": [[9.228, 5.328, 0.0], [-9.228, 5.328, 0.0], [0.0, 0.0, 43.157]], "sites_fractional": [["Si", 0.9968, 0.4954, 0.635], ["Si", 0.1668, 0.8347, 0.635], ["Si", 0.9991, 0.9986, 0.6345], ["Si", 0.1639, 0.3343, 0.635], ["Si", 0.3348, 0.6653, 0.6351], ["Si", 0.335, 0.1638, 0.6354], ["Si", 0.496, 0.4954, 0.6351], ["Si", 0.6682, 0.8363, 0.6353], ["Si", 0.4959, 0.9971, 0.6353], ["Si", 0.6657, 0.3351, 0.6356], ["Si", 0.8371, 0.6682, 0.6353], ["Si", 0.8347, 0.1663, 0.6347], ["C", 0.1657, 0.6655, 0.622], ["C", 0.3322, 0.9985, 0.6198], ["C", 0.1676, 0.1671, 0.622], ["C", 0.3323, 0.4984, 0.62], ["C", 0.5003, 0.8332, 0.6208], ["C", 0.4988, 0.3318, 0.6202], ["C", 0.666, 0.6656, 0.6224], ["C", 0.8341, 0.0005, 0.6199], ["C", 0.6659, 0.166, 0.6221], ["C", 0.833, 0.5, 0.6208], ["C", 0.0011, 0.834, 0.6199], ["C", 0.9986, 0.3319, 0.6196], ["Si", 0.1663, 0.6664, 0.5773], ["Si", 0.333, 0.9997, 0.5765], ["Si", 0.1671, 0.1669, 0.5772], ["Si", 0.3331, 0.4994, 0.5766], ["Si", 0.5001, 0.8334, 0.5769], ["Si", 0.4995, 0.3329, 0.5767], ["Si", 0.6664, 0.6663, 0.5774], ["Si", 0.8335, 0.0001, 0.5765], ["Si", 0.6664, 0.1664, 0.5773], ["Si", 0.8332, 0.5, 0.5769], ["Si", 0.0003, 0.8334, 0.5765], ["Si", 0.9997, 0.333, 0.5764], ["C", 0.1667, 0.5, 0.5622], ["C", 0.3333, 0.8333, 0.5622], ["C", 0.1667, 1.0, 0.5622], ["C", 0.3333, 0.3333, 0.5622], ["C", 0.5, 0.6667, 0.5622], ["C", 0.5, 0.1667, 0.5622], ["C", 0.6667, 0.5, 0.5622], ["C", 0.8333, 0.8333, 0.5622], ["C", 0.6667, 1.0, 0.5622], ["C", 0.8333, 0.3333, 0.5622], ["C", 0.0, 0.6667, 0.5622], ["C", 0.0, 0.1667, 0.5622], ["Si", 0.1667, 0.5, 0.5183], ["Si", 0.3333, 0.8333, 0.5183], ["Si", 0.1667, 1.0, 0.5183], ["Si", 0.3333, 0.3333, 0.5183], ["Si", 0.5, 0.6667, 0.5183], ["Si", 0.5, 0.1667, 0.5183], ["Si", 0.6667, 0.5, 0.5183], ["Si", 0.8333, 0.8333, 0.5183], ["Si", 0.6667, 1.0, 0.5183], ["Si", 0.8333, 0.3333, 0.5183], ["Si", 0.0, 0.6667, 0.5183], ["Si", 0.0, 0.1667, 0.5183], ["C", 0.1667, 0.6667, 0.5037], ["C", 0.3333, 0.0, 0.5037], ["C", 0.1667, 0.1667, 0.5037], ["C", 0.3333, 0.5, 0.5037], ["C", 0.5, 0.8333, 0.5037], ["C", 0.5, 0.3333, 0.5037], ["C", 0.6667, 0.6667, 0.5037], ["C", 0.8333, 0.0, 0.5037], ["C", 0.6667, 0.1667, 0.5037], ["C", 0.8333, 0.5, 0.5037], ["C", 0.0, 0.8333, 0.5037], ["C", 0.0, 0.3333, 0.5037], ["Si", 0.1667, 0.6667, 0.46], ["Si", 0.3333, 0.0, 0.46], ["Si", 0.1667, 0.1667, 0.46], ["Si", 0.3333, 0.5, 0.46], ["Si", 0.5, 0.8333, 0.46], ["Si", 0.5, 0.3333, 0.46], ["Si", 0.6667, 0.6667, 0.46], ["Si", 0.8333, 0.0, 0.46], ["Si", 0.6667, 0.1667, 0.46], ["Si", 0.8333, 0.5, 0.46], ["Si", 0.0, 0.8333, 0.46], ["Si", 0.0, 0.3333, 0.46], ["C", 1.0, 0.5, 0.4455], ["C", 0.1667, 0.8333, 0.4455], ["C", 0.0, 0.0, 0.4455], ["C", 0.1667, 0.3333, 0.4455], ["C", 0.3333, 0.6667, 0.4455], ["C", 0.3333, 0.1667, 0.4455], ["C", 0.5, 0.5, 0.4455], ["C", 0.6667, 0.8333, 0.4455], ["C", 0.5, 1.0, 0.4455], ["C", 0.6667, 0.3333, 0.4455], ["C", 0.8333, 0.6667, 0.4455], ["C", 0.8333, 0.1667, 0.4455], ["Si", 1.0, 0.5, 0.4016], ["Si", 0.1667, 0.8333, 0.4016], ["Si", 0.0, 0.0, 0.4016], ["Si", 0.1667, 0.3333, 0.4016], ["Si", 0.3333, 0.6667, 0.4016], ["Si", 0.3333, 0.1667, 0.4016], ["Si", 0.5, 0.5, 0.4016], ["Si", 0.6667, 0.8333, 0.4016], ["Si", 0.5, 1.0, 0.4016], ["Si", 0.6667, 0.3333, 0.4016], ["Si", 0.8333, 0.6667, 0.4016], ["Si", 0.8333, 0.1667, 0.4016], ["C", 0.1667, 0.6667, 0.387], ["C", 0.3333, 0.0, 0.387], ["C", 0.1667, 0.1667, 0.387], ["C", 0.3333, 0.5, 0.387], ["C", 0.5, 0.8333, 0.387], ["C", 0.5, 0.3333, 0.387], ["C", 0.6667, 0.6667, 0.387], ["C", 0.8333, 0.0, 0.387], ["C", 0.6667, 0.1667, 0.387], ["C", 0.8333, 0.5, 0.387], ["C", 0.0, 0.8333, 0.387], ["C", 0.0, 0.3333, 0.387], ["H", 0.1667, 0.6667, 0.3622], ["H", 0.3333, 0.0, 0.3622], ["H", 0.1667, 0.1667, 0.3622], ["H", 0.3333, 0.5, 0.3622], ["H", 0.5, 0.8333, 0.3622], ["H", 0.5, 0.3333, 0.3622], ["H", 0.6667, 0.6667, 0.3622], ["H", 0.8333, 0.0, 0.3622], ["H", 0.6667, 0.1667, 0.3622], ["H", 0.8333, 0.5, 0.3622], ["H", 0.0, 0.8333, 0.3622], ["H", 0.0, 0.3333, 0.3622], ["Si", 0.9973, 0.5003, 0.0], ["Si", 0.1675, 0.8354, 0.9992], ["Si", 0.0041, 0.0034, 0.9993], ["Si", 0.1649, 0.335, 0.9996], ["Si", 0.3327, 0.6654, 0.9993], ["Si", 0.3335, 0.168, 0.0005], ["Si", 0.4987, 0.4972, 0.0012], ["Si", 0.6631, 0.8283, 0.9983], ["Si", 0.5036, 0.0005, 0.9971], ["Si", 0.666, 0.3367, 0.0005], ["Si", 0.8367, 0.6729, 0.0024], ["Si", 0.8308, 0.1612, 0.0013], ["C", 0.1663, 0.6671, 0.0135], ["C", 0.3363, 0.0008, 0.0131], ["C", 0.1679, 0.1698, 0.0145], ["C", 0.3324, 0.5, 0.0144], ["C", 0.4992, 0.8331, 0.0133], ["C", 0.4991, 0.3321, 0.0153], ["C", 0.6652, 0.6658, 0.0147], ["C", 0.8324, 0.9948, 0.0141], ["C", 0.6664, 0.168, 0.0136], ["C", 0.8331, 0.5016, 0.015], ["C", 0.0045, 0.8386, 0.0151], ["C", 0.9972, 0.3327, 0.0143], ["Si", 0.1667, 0.667, 0.0579], ["Si", 0.3342, 0.9998, 0.0576], ["Si", 0.1668, 0.1673, 0.0582], ["Si", 0.3329, 0.4999, 0.0582], ["Si", 0.4997, 0.8334, 0.0576], ["Si", 0.4996, 0.3328, 0.0587], ["Si", 0.6661, 0.6669, 0.0584], ["Si", 0.833, 0.9981, 0.058], ["Si", 0.6661, 0.1667, 0.0579], ["Si", 0.8332, 0.4998, 0.0586], ["Si", 0.0013, 0.835, 0.0585], ["Si", 0.9994, 0.3333, 0.0582], ["C", 0.1667, 0.5, 0.0728], ["C", 0.3333, 0.8333, 0.0728], ["C", 0.1667, 1.0, 0.0728], ["C", 0.3333, 0.3333, 0.0728], ["C", 0.5, 0.6667, 0.0728], ["C", 0.5, 0.1667, 0.0728], ["C", 0.6667, 0.5, 0.0728], ["C", 0.8333, 0.8333, 0.0728], ["C", 0.6667, 1.0, 0.0728], ["C", 0.8333, 0.3333, 0.0728], ["C", 0.0, 0.6667, 0.0728], ["C", 0.0, 0.1667, 0.0728], ["Si", 0.1667, 0.5, 0.1167], ["Si", 0.3333, 0.8333, 0.1167], ["Si", 0.1667, 1.0, 0.1167], ["Si", 0.3333, 0.3333, 0.1167], ["Si", 0.5, 0.6667, 0.1167], ["Si", 0.5, 0.1667, 0.1167], ["Si", 0.6667, 0.5, 0.1167], ["Si", 0.8333, 0.8333, 0.1167], ["Si", 0.6667, 1.0, 0.1167], ["Si", 0.8333, 0.3333, 0.1167], ["Si", 0.0, 0.6667, 0.1167], ["Si", 0.0, 0.1667, 0.1167], ["C", 0.1667, 0.6667, 0.1313], ["C", 0.3333, 0.0, 0.1313], ["C", 0.1667, 0.1667, 0.1313], ["C", 0.3333, 0.5, 0.1313], ["C", 0.5, 0.8333, 0.1313], ["C", 0.5, 0.3333, 0.1313], ["C", 0.6667, 0.6667, 0.1313], ["C", 0.8333, 0.0, 0.1313], ["C", 0.6667, 0.1667, 0.1313], ["C", 0.8333, 0.5, 0.1313], ["C", 0.0, 0.8333, 0.1313], ["C", 0.0, 0.3333, 0.1313], ["Si", 0.1667, 0.6667, 0.175], ["Si", 0.3333, 0.0, 0.175], ["Si", 0.1667, 0.1667, 0.175], ["Si", 0.3333, 0.5, 0.175], ["Si", 0.5, 0.8333, 0.175], ["Si", 0.5, 0.3333, 0.175], ["Si", 0.6667, 0.6667, 0.175], ["Si", 0.8333, 0.0, 0.175], ["Si", 0.6667, 0.1667, 0.175], ["Si", 0.8333, 0.5, 0.175], ["Si", 0.0, 0.8333, 0.175], ["Si", 0.0, 0.3333, 0.175], ["C", 1.0, 0.5, 0.1895], ["C", 0.1667, 0.8333, 0.1895], ["C", 0.0, 0.0, 0.1895], ["C", 0.1667, 0.3333, 0.1895], ["C", 0.3333, 0.6667, 0.1895], ["C", 0.3333, 0.1667, 0.1895], ["C", 0.5, 0.5, 0.1895], ["C", 0.6667, 0.8333, 0.1895], ["C", 0.5, 1.0, 0.1895], ["C", 0.6667, 0.3333, 0.1895], ["C", 0.8333, 0.6667, 0.1895], ["C", 0.8333, 0.1667, 0.1895], ["Si", 1.0, 0.5, 0.2334], ["Si", 0.1667, 0.8333, 0.2334], ["Si", 0.0, 0.0, 0.2334], ["Si", 0.1667, 0.3333, 0.2334], ["Si", 0.3333, 0.6667, 0.2334], ["Si", 0.3333, 0.1667, 0.2334], ["Si", 0.5, 0.5, 0.2334], ["Si", 0.6667, 0.8333, 0.2334], ["Si", 0.5, 1.0, 0.2334], ["Si", 0.6667, 0.3333, 0.2334], ["Si", 0.8333, 0.6667, 0.2334], ["Si", 0.8333, 0.1667, 0.2334], ["C", 0.1667, 0.6667, 0.248], ["C", 0.3333, 0.0, 0.248], ["C", 0.1667, 0.1667, 0.248], ["C", 0.3333, 0.5, 0.248], ["C", 0.5, 0.8333, 0.248], ["C", 0.5, 0.3333, 0.248], ["C", 0.6667, 0.6667, 0.248], ["C", 0.8333, 0.0, 0.248], ["C", 0.6667, 0.1667, 0.248], ["C", 0.8333, 0.5, 0.248], ["C", 0.0, 0.8333, 0.248], ["C", 0.0, 0.3333, 0.248], ["H", 0.1667, 0.6667, 0.2728], ["H", 0.3333, 0.0, 0.2728], ["H", 0.1667, 0.1667, 0.2728], ["H", 0.3333, 0.5, 0.2728], ["H", 0.5, 0.8333, 0.2728], ["H", 0.5, 0.3333, 0.2728], ["H", 0.6667, 0.6667, 0.2728], ["H", 0.8333, 0.0, 0.2728], ["H", 0.6667, 0.1667, 0.2728], ["H", 0.8333, 0.5, 0.2728], ["H", 0.0, 0.8333, 0.2728], ["H", 0.0, 0.3333, 0.2728], ["O", 0.9906, 0.1716, 0.7211], ["Hf", 0.4063, 0.7876, 0.8753], ["Hf", 0.9896, 0.185, 0.9333], ["O", 0.6631, 0.3551, 0.962], ["O", 0.1359, 0.1572, 0.9055], ["O", 0.6867, 0.8615, 0.673], ["Hf", 0.9829, 0.1291, 0.8078], ["O", 0.9872, 0.5579, 0.782], ["O", 0.6317, 0.4801, 0.7336], ["Ti", 0.6042, 0.6163, 0.762], ["O", 0.4622, 0.5006, 0.7869], ["O", 0.1685, 0.8513, 0.6735], ["O", 0.9918, 0.9975, 0.7734], ["O", 0.0691, 0.3805, 0.9043], ["Hf", 0.1641, 0.5804, 0.9294], ["O", 0.6834, 0.3565, 0.9032], ["O", 0.6917, 0.6098, 0.9136], ["O", 0.4132, 0.3939, 0.9043], ["Ti", 0.9939, 0.8209, 0.7002], ["O", 0.3201, 0.3199, 0.7228], ["Hf", 0.3218, 0.5016, 0.701], ["O", 0.0774, 0.2124, 0.8525], ["Hf", 0.6562, 0.0431, 0.837], ["O", 0.1436, 0.4879, 0.7252], ["O", 0.4947, 0.4862, 0.9634], ["O", 0.3616, 0.0928, 0.9081], ["O", 0.235, 0.7567, 0.9028], ["O", 0.5632, 0.9986, 0.8811], ["Hf", 0.6694, 0.1529, 0.7575], ["Ti", 0.5371, 0.8343, 0.7443], ["O", 0.9343, 0.7153, 0.8353], ["O", 0.8189, 0.0024, 0.8433], ["O", 0.988, 0.9868, 0.6727], ["O", 0.0275, 0.0245, 0.9609], ["O", 0.3323, 0.8216, 0.7255], ["O", 0.0512, 0.8768, 0.8931], ["O", 0.9971, 0.6759, 0.728], ["O", 0.6459, 0.8146, 0.96], ["O", 0.4741, 0.4731, 0.6735], ["O", 0.8292, 0.3237, 0.7286], ["Hf", 0.9939, 0.8239, 0.7962], ["Hf", 0.8543, 0.3545, 0.8842], ["O", 0.3345, 0.1695, 0.962], ["Hf", 0.2357, 0.368, 0.8801], ["O", 0.4857, 0.6439, 0.7296], ["Hf", 0.6606, 0.9856, 0.9274], ["Ti", 0.9092, 0.4042, 0.8121], ["O", 0.1733, 0.9872, 0.7223], ["O", 0.305, 0.4768, 0.8398], ["O", 0.7706, 0.2635, 0.8435], ["Ti", 0.3655, 0.8843, 0.808], ["O", 0.1683, 0.845, 0.961], ["Hf", 0.8044, 0.5376, 0.9351], ["Hf", 0.1757, 0.9933, 0.9313], ["O", 0.8541, 0.9882, 0.9102], ["Ti", 0.8316, 0.9885, 0.6989], ["O", 0.9811, 0.4673, 0.6728], ["Hf", 0.8196, 0.5056, 0.7505], ["Hf", 0.5017, 0.3192, 0.7024], ["O", 0.9925, 0.5077, 0.9614], ["Hf", 0.5203, 0.6136, 0.9269], ["O", 0.0411, 0.3548, 0.8044], ["Hf", 0.1418, 0.1453, 0.7415], ["O", 0.3424, 0.6547, 0.6724], ["O", 0.5256, 0.0049, 0.9591], ["O", 0.1472, 0.3361, 0.9617], ["O", 0.4779, 0.0617, 0.8195], ["O", 0.2493, 0.8001, 0.8448], ["O", 0.8502, 0.6871, 0.9653], ["O", 0.7981, 0.6618, 0.7754], ["Hf", 0.0617, 0.7162, 0.8675], ["O", 0.1876, 0.2622, 0.7826], ["O", 0.9922, 0.5054, 0.8492], ["O", 0.3496, 0.157, 0.6736], ["O", 0.5625, 0.7951, 0.9044], ["O", 0.8655, 0.8612, 0.7207], ["O", 0.6559, 0.3444, 0.6731], ["O", 0.156, 0.348, 0.673], ["O", 0.3242, 0.6513, 0.9608], ["Ti", 0.2771, 0.4597, 0.7989], ["O", 0.8104, 0.1896, 0.9103], ["O", 0.3274, 0.5774, 0.8995], ["O", 0.4914, 0.8298, 0.831], ["O", 0.2868, 0.6296, 0.7824], ["O", 0.1877, 0.8383, 0.7837], ["O", 0.8525, 0.1675, 0.6732], ["O", 0.6382, 0.7976, 0.7723], ["O", 0.4987, 0.9469, 0.771], ["O", 0.8262, 0.1353, 0.9638], ["Hf", 0.168, 0.6684, 0.7517], ["O", 0.0449, 0.9841, 0.8281], ["O", 0.4707, 0.9849, 0.673], ["Ti", 0.3429, 0.9769, 0.7023], ["Ti", 0.9746, 0.3371, 0.701], ["O", 0.4924, 0.1455, 0.7269], ["O", 0.964, 0.567, 0.9051], ["O", 0.8643, 0.6855, 0.6729], ["Hf", 0.4866, 0.2778, 0.9262], ["Hf", 0.9779, 0.0076, 0.8726], ["O", 0.782, 0.1188, 0.7926], ["O", 0.731, 0.3394, 0.7824], ["O", 0.6878, 0.0023, 0.7275]]}, "definitions": "The barrier for holes is the channel's valence edge less the insulator's, and that for electrons is the insulator's conduction edge less the channel's. By our own rule, the glass's valence edge passes over one filled level for every 20 anions, which in oxides usually puts it 0.2 to 0.7 eV under the highest, and with nitrogen can put it further. Its conduction edge passes over up to as many empty levels that are spread over fewer than ten atoms.", "notes_on_the_results": {"known_limit": "Against 12 measured cases on GaN and SiC, ten of this method's conduction edges were within about 0.8 eV, as often high as low. MgO's was about 3 eV too low, and that of an oxide of Al and Ti 1.5 eV too high. So a change in the barrier for electrons between insulators was no better than predicting none. "}, "run_times": ["r²SCAN and HSE06 on the channel's crystal (8 atoms): 8 s on 16 vCPUs (Intel Xeon).", "melt, quench and vibrations of the glass with PET-MAD, 6 runs (99 atoms): 1,071 to 1,687 s each on 4 vCPUs (AMD EPYC, Intel Xeon).", "r²SCAN relaxation of the glass in the DFT code, 6 runs (99 atoms): 210 to 593 s each on 16 vCPUs (AMD EPYC).", "levels of the glass in the DFT code, once with HSE06 and twice with dielectric-dependent PBE0, 6 runs (99 atoms): 359 to 707 s each on 16 vCPUs (AMD EPYC, Intel Xeon).", "melt and quench of the insulator on the channel with PET-MAD, 10 runs (270 atoms): 765 to 1,961 s each on 16 vCPUs (AMD EPYC, Intel Xeon).", "r²SCAN relaxation of the stack in the DFT code, 10 runs (366 atoms): 201 to 482 s each on 16 vCPUs (AMD EPYC)."]}